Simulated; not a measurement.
{"formula": "MgSnN2", "space_group": "Pna2_1", "property": "Seebeck coefficient against doping and temperature", "of": {"carriers": "holes"}, "method": {"name": "Boltzmann equation at a constant relaxation time, on HSE06's bands with spin–orbit coupling, as our own script fitted them to its levels and r²SCAN's", "program": "The DFT code and BoltzTraP2 26.3.1"}, "notes": ["BoltzTraP2 interpolated the bands from 115 k-points that symmetry leaves distinct, and misses further points near the edges by about 2 meV.", "Each mass is that of one parabolic band with as many holes and the same conductivity or Seebeck coefficient.", "The values without an axis are for grains of all orientations side by side.", "While one sign of carrier conducts, the coefficient depends on how the relaxation time changes with energy, and not on its length. The second set of values has scattering in proportion to the density of states, which in doped crystals missed measurements by more, nearly always falling short, and sometimes had the wrong sign.", "Doping only moves the Fermi level in the static crystal's bands, which is crude at 10²¹ per cm³. Phonon drag and polarons are left out, and whether the crystal can be so doped or so heated isn't calculated.", "The remaining notes are on the crystal's structure and ground state.", "The gap in r²SCAN is typically 20 to 30% too narrow, by our tests."], "caution": "Some of these results are doubtful; see the notes after them.", "structure": {"cell": {"a": 5.913, "b": 6.878, "c": 5.477}, "sites": [["Mg", "4a", 0.0831, 0.1246, 0], ["Sn", "4a", 0.0834, 0.6257, 0.0029], ["N", "4a", 0.0788, 0.6221, 0.382], ["N", "4a", 0.0852, 0.1276, 0.3843]], "relaxed_in": "r²SCAN", "starting_structure": "a calculated one from the Materials Project"}, "values": {"net_doping_per_cm3": [1e+18, 1e+19, 1e+20, 1e+21], "seebeck_coefficient_microvolt_per_K": {"300 K": [529, 334, 163, 85], "600 K": [675, 478, 290, 145], "900 K": [755, 557, 362, 188]}, "seebeck_coefficient_with_scattering_by_density_of_states_microvolt_per_K": {"300 K": [455, 259, 86, 23], "600 K": [568, 370, 181, 58], "900 K": [645, 448, 254, 99]}, "seebeck_coefficient_by_axis_microvolt_per_K": {"a": {"300 K": [581, 385, 211, 105], "600 K": [729, 531, 339, 171], "900 K": [792, 594, 397, 209]}, "b": {"300 K": [576, 380, 206, 96], "600 K": [709, 511, 318, 144], "900 K": [767, 568, 372, 184]}, "c": {"300 K": [512, 316, 142, 69], "600 K": [646, 448, 262, 131], "900 K": [732, 535, 341, 176]}}, "conductivity_over_relaxation_time_1e18_per_ohm_m_s": {"300 K": [0.027, 0.26, 2.3, 15], "600 K": [0.018, 0.18, 1.7, 14], "900 K": [0.015, 0.15, 1.4, 13]}, "conductivity_over_relaxation_time_by_axis_1e18_per_ohm_m_s": {"a": {"300 K": [0.011, 0.11, 1.1, 12], "600 K": [0.011, 0.11, 1.2, 12], "900 K": [0.011, 0.11, 1.1, 11]}, "b": {"300 K": [0.011, 0.11, 1.1, 11], "600 K": [0.01, 0.1, 1.0, 9.9], "900 K": [0.0093, 0.093, 0.92, 8.6]}, "c": {"300 K": [0.059, 0.58, 4.6, 21], "600 K": [0.033, 0.33, 3.0, 20], "900 K": [0.024, 0.23, 2.3, 18]}}, "fermi_level_below_the_valence_band_top_eV": {"300 K": [-0.1, -0.04, 0.04, 0.16], "600 K": [-0.27, -0.15, -0.02, 0.13], "900 K": [-0.47, -0.29, -0.11, 0.1]}, "conductivity_mass_in_electron_masses": {"300 K": [1.0, 1.1, 1.3, 1.9], "600 K": [1.5, 1.5, 1.6, 2.0], "900 K": [1.9, 1.9, 2.0, 2.2]}, "seebeck_mass_in_electron_masses": {"300 K": [1.3, 1.3, 1.5, 3.0], "600 K": [2.0, 2.1, 2.2, 2.9], "900 K": [2.5, 2.5, 2.6, 2.9]}, "highest_power_factor_over_relaxation_time_1e10_W_per_m_K2_s": {"300 K": 11, "600 K": 30, "900 K": 45}, "doping_at_that_power_factor_per_cm3": {"300 K": 1e+21, "600 K": 1e+21, "900 K": 1e+21}, "seebeck_coefficient_at_that_power_factor_microvolt_per_K": {"300 K": 85, "600 K": 145, "900 K": 188}, "with_a_coefficient_of_at_least_100_microvolt_per_K": {"highest_power_factor_over_relaxation_time_1e10_W_per_m_K2_s": {"300 K": 9.0}, "doping_at_that_power_factor_per_cm3": {"300 K": 5e+20}, "seebeck_coefficient_at_that_power_factor_microvolt_per_K": {"300 K": 100}}, "gap_of_these_bands_eV": 2.28}, "ground_state": {"method": "r²SCAN", "program": "dft", "energy_above_hull_meV_per_atom": 0, "magnetic_order": "none"}, "notes_on_the_results": {"notes": ["The bands are r²SCAN's, corrected by a fit to HSE06's own levels at 38 k-points. Near the edges the fit misses a point that is left out of it by about 2 meV, on average.", "The bands have a gap of 2.28 eV, against a gap of 1.58 eV in r²SCAN with spin–orbit coupling.", "Within 0.3 eV of their top, the valence bands have maxima at Γ (one valley), at Γ (one valley, 0.10 eV lower) and at Γ (one valley, 0.13 eV lower).", "The highest power factor is sought among the dopings of 10¹⁷ to 10²¹ per cm³ that give the coefficient the carriers' own sign, and leave the Fermi level within 0.5 eV of the gap. At 300, 600 and 900 K it is still rising at one of those limits. At 300 K its coefficient is under 100 μV/K in size, so the carriers' own conduction of heat would leave a poor thermoelectric."], "on_the_method": {"known_error": "In our only tests with gaps over 1 eV in r²SCAN, on three oxides and TiCoSb, whose gaps reach 2.2 eV, it fell short of all 14 measured coefficients, typically by a third."}}, "run_times": {"this_property": ["r²SCAN+SOC single point with band energies, 5 runs (16 atoms, 48 k-points): from 15 s (bands at 4 k-points) to 31 s (bands at 61 k-points) on 16 vCPUs (AMD EPYC), summing to 1.9 min.", "Gaussian-process model of a hybrid's correction to the bands, 3 runs: 1 s each on 4 vCPUs (AMD EPYC), summing to 3 s.", "HSE06+SOC single point with band energies, 3 runs (16 atoms, 3×3×3 k-mesh, light settings): from 3.4 min (bands at 9 k-points) to 4.4 min (bands at 12 k-points) on 16 vCPUs (AMD EPYC), summing to 11 min.", "BoltzTraP2, band interpolation and Boltzmann transport (16 atoms, 18 bands, 115 irreducible k-points): 8 s on 4 vCPUs (AMD EPYC).", "BoltzTraP2, band interpolation and search for valleys (16 atoms, 18 bands, 115 irreducible k-points): 6 s on 4 vCPUs (AMD EPYC).", "Together these used 3.5 vCPU-hours."]}}